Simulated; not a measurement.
{"formula": "RhAsTe", "space_group": "Pca2_1", "property": "effective masses", "method": {"name": "r²SCAN without spin–orbit coupling or phonons, as the bare bands' conductivity masses, averaged over each edge's carriers at 300 K", "program": "The DFT code and BoltzTraP2 26.3.1", "known_error": "We have no test on the edges of a gap that may lie between d levels, whose masses depend strongly on the functional."}, "notes": ["A carrier's mass is the harmonic mean over directions.", "The distance to the next band is the least at one k-point, among the states within 0.1 eV of the edge.", "Spin–orbit coupling on its heavy atoms can change the masses markedly.", "Coordinates of k are in the reciprocal axes of the conventional cell."], "caution": "The crystal's structure or ground state is in some doubt; see the notes after the results.", "values": {"electron_mass_mₑ": 1.3, "electron_masses_by_direction_mₑ": {"along a": 1.2, "along b": 1.3, "along c": 1.5}, "electron_density_of_states_mass_mₑ": 1.9, "effective_density_of_conduction_states_at_300_K_per_cm3": 6.8e+19, "conduction_bottom_at": "near k = (0, 0.11, 0)", "distance_to_the_next_conduction_band_eV": 0.09, "hole_mass_mₑ": 0.33, "hole_masses_by_direction_mₑ": {"along b": 0.28, "along a": 0.29, "along c": 0.47}, "hole_density_of_states_mass_mₑ": 1.0, "effective_density_of_valence_states_at_300_K_per_cm3": 2.5e+19, "valence_top_at": "near k = (0.38, 0.36, 0)", "distance_to_the_next_valence_band_eV": 0.28}, "structure": {"cell": {"a": 6.204, "b": 6.217, "c": 6.206}, "sites": [["Rh", "4a", 0.0109, 0.2345, 0], ["As", "4a", 0.1251, 0.1197, 0.3709], ["Te", "4a", 0.1185, 0.6365, 0.1152]], "relaxed_in": "r²SCAN", "starting_structure": "a calculated one from the Alexandria database"}, "ground_state": {"method": "r²SCAN", "program": "dft", "energy_above_hull_meV_per_atom": 8, "magnetic_order": "none"}, "notes_on_the_results": {"notes": ["The remaining notes are on the crystal's structure and ground state.", "The crystal lies 8 meV per atom above another structure of this formula, one built by analogy in space group Pbca.", "Without spin–orbit coupling, a narrow gap in r²SCAN of a compound of Sb, Te, Hg or Tl can be too wide as well as too narrow."]}, "run_times": {"this_property": ["r²SCAN single point with band energies, 2 runs (12 atoms, 96 k-points): 19 s (bands at 1 k-point) and 32 s (bands at 54 k-points) on 4 vCPUs (AMD EPYC).", "r²SCAN single point with band energies, 5 runs (12 atoms, 96 k-points): from 26 s (bands at 247 k-points) to 41 s (bands at 320 k-points) on 16 vCPUs (AMD EPYC), summing to 2.8 min.", "BoltzTraP2, band interpolation and Boltzmann transport (12 atoms, 8 bands, 783 irreducible k-points): 35 s on 4 vCPUs (AMD EPYC).", "Together these used 51 vCPU-minutes."]}}